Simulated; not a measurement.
{"formula": "Zr4C3Sb", "space_group": "P6_3/mmc", "property": "electric field gradients and quadrupole couplings", "method": {"name": "r²SCAN", "program": "dft", "known_error": "In our tests on 74 crystals, 83 quadrupole couplings of various elements lay typically 10% from the measured ones, and within 25% four times in five, though small ones can be far off."}, "notes": ["The gradients are for atoms at rest. Vzz is the tensor's principal value of largest size. A coupling is the size of eQVzz/h, for the isotope's tabulated quadrupole moment Q (Stone, IAEA, INDC(NDS)-0833, 2021). A site's number counts its element's sites in the structure's order.", "Spin–orbit coupling is left out, which can move the gradients at and beside Sb. In our tests it moved some heavy elements' by next to nothing, and Bi's in Bi₂Se₃ by over half."], "caution": "Some of these results are doubtful; see the notes after them.", "values": {"sites": {"Zr1": {"Vzz_1e21_V_per_m2": 4.05, "asymmetry": 0.0, "isotope": "91Zr", "quadrupole_coupling_size_MHz": 17.2, "highest_NQR_line_MHz": 5.17}, "Zr2": {"Vzz_1e21_V_per_m2": 0.4, "asymmetry": 0.0, "isotope": "91Zr", "quadrupole_coupling_size_MHz": 1.71, "highest_NQR_line_MHz": 0.514}, "C1": {"Vzz_1e21_V_per_m2": 0.54, "asymmetry": 0.0}, "C2": {"Vzz_1e21_V_per_m2": 0.35, "asymmetry": 0.0}, "Sb": {"Vzz_1e21_V_per_m2": -23.9, "asymmetry": 0.0, "Vzz_axis": "along c", "isotope": "121Sb", "quadrupole_coupling_size_MHz": 314, "highest_NQR_line_MHz": 94.1}}}, "structure": {"cell": {"a": 3.388, "c": 24.919}, "sites": [["Zr", "4e", 0, 0, 0.157], ["Zr", "4f", "1/3", "2/3", 0.0524], ["C", "2a", 0, 0, 0], ["C", "4f", "1/3", "2/3", 0.6105], ["Sb", "2c", "1/3", "2/3", 0.25]], "relaxed_in": "r²SCAN", "starting_structure": "a guess, made by putting other elements into a known structure and scaling its cell"}, "ground_state": {"method": "r²SCAN", "program": "dft", "energy_above_hull_meV_per_atom": 1, "magnetic_order": "none"}, "notes_on_the_results": {"notes": ["By Löwdin's projections, Sb's p orbital along the axis of Vzz holds 1.35 electrons, and the two across it 1.11 each on average. These counts move charge from anions to cations, so they compare only between sites with like neighbours, and to about 0.03 electron. In our tests such counts followed large changes of a gradient, but not always those of about 10%.", "At Zr1, Zr2, C1 and C2, a coarser mesh of k-points may change the gradient by up to a quarter, or by 0.04 × 10²¹ V/m² where it is small."]}, "run_times": {"this_property": ["r²SCAN single point with electric field gradients (16 atoms, 1,083 k-points): 12 s on 16 vCPUs (AMD EPYC).", "r²SCAN single point with electric field gradients (16 atoms, 450 k-points): 20 s on 4 vCPUs (AMD EPYC).", "r²SCAN single point (16 atoms, 450 k-points): 37 s on 4 vCPUs (AMD EPYC).", "Together these used 7.0 vCPU-minutes."]}}